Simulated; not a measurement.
{"formula": "In2TeO6", "space_group": "P321", "property": "point defect", "of": {"defect": "Cr on In's site", "site": ["In", "3f", 0.7065, 0, 0.5]}, "method": {"name": "r²SCAN supercell at one k-point, searched from several starting structures in PBEsol, corrected for its size, and set against HSE06's band edges", "program": "VASP 6.6.1, with our DFT code for the band edges and the permittivity, and pydefect 0.10.1 for the correction", "known_error": "Twenty-nine levels of Ti to Cu, nearly all in tetrahedral semiconductors, were 0.2 eV from measured ones on average, but both in gaps of over 3.5 eV were 0.8 too high; formation energies were 0.5 eV off for Schottky and Frenkel pairs, nearly all in halides, and a like calculation of neutral oxygen vacancies was 0.8 eV off."}, "notes": ["The remaining notes are on the crystal's structure and ground state.", "The gap of an oxide of Zn, Cd, In or tetravalent Sn in r²SCAN is often half the real one."], "caution": "Some of these results are doubtful; see the notes after them.", "structure": {"cell": {"a": 8.923, "c": 4.845}, "sites": [["In", "3e", 0.3698, 0, 0], ["In", "3f", 0.7065, 0, 0.5], ["Te", "1a", 0, 0, 0], ["Te", "2d", "1/3", "2/3", 0.4913], ["O", "6g", 0.0864, 0.2059, 0.2194], ["O", "6g", 0.1285, 0.5887, 0.2677], ["O", "6g", 0.2206, 0.46, 0.7148]], "relaxed_in": "r²SCAN", "starting_structure": "a calculated one from the Materials Project"}, "values": {"host_band_gap_eV": 3.09, "stable_charges": [2, 1, 0], "further_charges_may_be_stable": true, "transition_levels": [{"charges": "+2/+1", "above_valence_band_eV": 0.97, "below_conduction_band_eV": 2.11}, {"charges": "+1/0", "above_valence_band_eV": 1.74, "below_conduction_band_eV": 1.34}], "formation_energy_with_fermi_level_at_valence_band_top_eV": {"+2": -2.62, "+1": -1.65, "0": 0.1}, "formation_energy_with_fermi_level_in_mid_gap_eV": -0.11, "growth_for_these_energies": {"favours_the_defect": "most", "chemical_potentials_from_elements_at_0_K_eV": {"Cr": -4.7, "In": -3.33}, "in_equilibrium_with": ["solid Cr₂TeO₆"]}, "unpaired_electrons": {"+2": 1, "+1": 2, "0": 3}, "capture_of_a_carrier": {"charge_before": 0, "captures": "hole", "zero_phonon_line_eV": 1.74, "relaxation_energy_eV": 0.71, "mean_phonon_energy_meV": 65, "huang_rhys_factor": 10.9, "classical_barrier_to_nonradiative_capture_eV": 0.37, "emission_peak_if_radiative_eV": 1.03, "emission_width_at_300_K_eV": 0.55}}, "ground_state": {"method": "r²SCAN", "program": "our DFT code", "energy_above_hull_meV_per_atom": 0, "magnetic_order": "none"}, "notes_on_the_results": {"notes": ["Charges from +3 to −1 were calculated, in a supercell of 81 atoms whose images lie 10.2 Å apart. There, at one mean-value k-point, away from Γ, VASP relaxed 32 defect structures with PBEsol, and then, with r²SCAN, the best at each charge that the defect held. A relaxation stops, often at its first step in the second functional, once it is predicted to gain under 4 meV more in the first or 8 meV in the second, and that gain is counted. One that runs out of steps may have up to 50 meV left. The size correction (after Kumagai and Oba) uses a static permittivity of 11.3 to 11.7 by axis. Of two sites it is on the one that is lowest at a charge of +3, by 0.65 eV in PBEsol. Its other charges were started only there, and on another site its levels may differ.", "Aligned by the mean electrostatic potential, HSE06's valence-band top lies 0.82 eV below r²SCAN's, and its conduction-band bottom 0.24 eV above r²SCAN's, whose gap is 2.03 eV with the supercell's settings. These values leave out spin–orbit coupling, which hardly changes the ground state's gap. Unless it is said below, a deep level stays put while those edges move, so its depth changes by that edge's shift.", "At a charge of +3, it has 6 O at 1.74 to 2.01 Å, where In had 6 O at 2.11 to 2.21 Å. At a charge of +2, with one unpaired electron and 78% of the atoms' spin on one Cr, it has 6 O at 1.73 to 2.01 Å, where In had 6 O at 2.11 to 2.21 Å. At a charge of +1, with two unpaired electrons and 88% of the atoms' spin on one Cr, it has 6 O at 1.90 to 1.98 Å, where In had 6 O at 2.11 to 2.21 Å. At a charge of 0, with three unpaired electrons and 97% of the atoms' spin on one Cr, it has 6 O at 2.02 Å, where In had 6 O at 2.11 to 2.21 Å.", "At a charge of 0 the defect can capture a hole from the valence-band top, which frees 1.74 eV. The atoms then move, by 1.6 amu^½ Å in mass-weighted distance, and give 0.71 eV to phonons, so the emission peaks at 1.03 eV. Of that relaxation, 0.31 eV is the correction for the cell's size, mostly for the ions' polarisation beyond it. The motion and its forces are only those within the cell. By the forces that set off that motion, the phonons' mean energy is 65 meV, and so the Huang–Rhys factor is 11. That makes the band 0.51 eV wide at half its height in the cold, and 0.55 eV at 300 K. The two states' parabolas cross 0.37 eV up, which is the classical barrier to capture without light. Any error in HSE06's gap passes into these energies. Stiff modes rule the phonons' mean energy, so the Huang–Rhys factor is a lower bound. This isn't the light of a transition within Cr's own d or f shells, which wasn't calculated. The hole is taken from its band's edge, though by this method it first traps itself in this crystal, by 0.70 eV, which would lower the zero-phonon line by as much. In our tests in GaN, this method's emission peaks were 0.15 to 0.9 eV too low.", "At a charge of +1 and −1 at least one starting structure didn't settle, or rearranged the whole cell, and is left out. Where Cr has a partly filled d or f shell, its levels are less sure, since r²SCAN misplaces such a shell.", "At a charge of +3, but for the move of the valence-band top to HSE06's, holes are bound hardly more deeply than in the perfect crystal, if at all, and may lie on the host. So that charge isn't counted. Whether a charge more positive than +2 is stable isn't known, since that turns on an energy that this method can't give.", "These numbers aren't settled, and are only for information. With the Fermi level at the valence-band top, the formation energy came out at −3.08 eV at a charge of +3. Counted from the valence-band top, the runs put the level (+3/+2) at 0.46 eV.", "With the Fermi level at the valence-band top, the formation energy is 6.59 eV at a charge of −1. By these runs that charge is never stable, and in a larger cell the defect may not keep it.", "O₂ is taken as no richer than at 1000 K and 1 bar, and all else is at 0 K. With the Fermi level less than 1.65 eV above the valence-band top its energy is below zero, so it would form until it had pushed the Fermi level back.", "Only the nearest neighbours are listed, so longer bonds may be left out. HSE06 often makes so wide a gap too narrow, by a few tenths of an eV or, in the widest, by over 2 eV, so levels may lie further from one edge or both than is given, and one just inside the true gap may be missed. The edges' error also passes into the formation energies of charged states, and of those with a shallow or localised carrier.", "The remaining notes are on the crystal's structure and ground state.", "An estimate puts this formula's other structure higher. It rests on a stored DFT result in our DFT code's r²SCAN+rVV10, shifted by a fit to the scale of our DFT code's r²SCAN. Only the shift depends on a structure that a learned potential relaxed."]}, "run_times": {"this_property": ["Our DFT code, r²SCAN single point (27 atoms, 36 k-points): 20 s on 4 vCPUs (Intel Xeon 6975P-C).", "Our DFT code, HSE06 single point with band energies (27 atoms, 36 k-points, bands at 1 k-point): 66 s on 16 vCPUs (AMD EPYC).", "Our DFT code, r²SCAN single point with band energies (27 atoms, 72 k-points, bands at 4 k-points): 27 s on 4 vCPUs (Intel Xeon 6975P-C).", "Our DFT code, r²SCAN DFPT Γ-point phonons, permittivity and Born charges with their ground state (27 atoms, 45 k-points, further k-points of its own for the field's response): 2.2 min on 16 vCPUs (AMD EPYC).", "pydefect, finite-size charge corrections, 28 runs: 2 to 3 s each on 4 vCPUs, summing to 62 s.", "Its runs, timed or not, include those on the perfect crystal, and any on an element, but not those behind its hull of competing phases."]}}